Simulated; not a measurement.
{"formula": "HfNbS4", "space_group": "C2/m", "property": "relaxed structure and formation energy", "method": {"name": "r²SCAN+rVV10", "program": "dft", "known_error": "On layered crystals in our tests, it missed measured formation enthalpies by 0.08 eV per atom and volumes by 1.9% on average. Its competing phases and elements may have used any of our builds. Put on one zero, their energies agreed within 0.13 meV per atom in nine of ten, but about one magnetic run in fifty ended in another state."}, "notes": ["A learned potential took the relaxation's first steps, and DFT finished it. No distortion of lower symmetry was looked for, except any that an order of spins or orbitals brings, so the crystal may be unstable against one.", "The values with spin–orbit coupling rest on a further run, with no atom moved. All the others leave it out.", "The hull is built from a list of measured and predicted phases of these elements, in the same method. Most of those were relaxed by a learned potential and then loosely by DFT, which in a few left the potential's cell as it was.", "In our tests the cohesive energies of 22 transition metals missed by 0.4 eV per atom on average, and a compound carries its elements' errors in proportion.", "The states at the Fermi level are averaged over about 0.1 eV.", "A label such as S1 counts that element's sites, in the structure's order.", "The formation energy is relative to hcp Hf, bcc Nb and orthorhombic S₈.", "Our list of phases has no other structure of this formula, so none was compared."], "values": {"formation_energy_eV_per_atom": -1.451, "energy_above_hull_meV_per_atom": 65, "cohesive_energy_eV_per_atom": 5.75, "band_gap_eV": 0.0, "states_at_fermi_level_per_eV_per_atom": 0.39, "unenhanced_sommerfeld_coefficient_mJ_per_K2_per_mol_of_atoms": 0.93, "density_g_per_cm3": 5.32, "volume_Å3_per_atom": 20.78, "magnetic_order": "none", "formation_energy_with_spin_orbit_eV_per_atom": -1.45, "band_gap_with_spin_orbit_eV": 0.0, "states_at_fermi_level_with_spin_orbit_per_eV_per_atom": 0.39, "dimensions_of_bonding": 2, "is_polar": false, "nearest_neighbours_Å": {"Nb–S": 2.48, "Hf–S": 2.52}, "neighbours": {"Hf": "6 S (4 at 2.52 and 2 at 2.53 Å) [HfS₆ octahedron]", "Nb": "6 S (2 at 2.48 and 4 at 2.49 Å) [NbS₆ octahedron]", "S1": "2 Nb at 2.49 Å and 1 Hf at 2.53 Å", "S2": "1 Nb at 2.48 Å and 2 Hf at 2.52 Å"}, "shortest_distances_of_other_pairs_Å": {"Hf–Hf": 3.48, "Nb–Nb": 3.48, "Hf–Nb": 3.5}, "lowest_mixture_of_other_formulas": [{"formula": "HfS2", "space_group": "P-3m1", "share_of_atoms": 0.5, "formation_energy_eV_per_atom": -1.806, "structure_is_from": "the Materials Project"}, {"formula": "NbS2", "space_group": "P6_3/mmc", "share_of_atoms": 0.5, "formation_energy_eV_per_atom": -1.225, "structure_is_from": "the Materials Project"}], "energy_above_that_mixture_meV_per_atom": 65}, "structure": {"cell": {"a": 13.28, "b": 3.484, "c": 6.078, "beta": 117.53}, "sites": [["Hf", "2a", 0, 0, 0], ["Nb", "2d", 0, 0.5, 0.5], ["S", "4i", 0.1261, 0, 0.4646], ["S", "4i", 0.3733, 0, 0.0456]], "relaxed_in": "r²SCAN+rVV10", "before_relaxation": {"source": "a calculated one from the Alexandria database", "space_group": "C2/m", "cell": {"a": 14.313, "b": 3.498, "c": 6.094, "beta": 115.15}, "sites": [["Hf", "2a", 0, 0, 0], ["Nb", "2d", 0, 0.5, 0.5], ["S", "4i", 0.1159, 0, 0.4534], ["S", "4i", 0.3837, 0, 0.0563]]}}, "notes_on_the_results": {"notes": ["Through its 6 S, Hf shares edges with 2 Hf and 4 Nb. Through its 6 S, Nb shares edges with 4 Hf and 2 Nb.", "The strongest bonds, judged by their lengths, form layers, and the shortest contact between those is S–S at 3.52 Å.", "No lower state came from starting with parallel or opposed spins. The first, coarse run had moments, which died in the relaxation."]}, "run_times": {"relaxation_and_ground_state": ["The learned potential PET-MAD, first guess at the structure, which DFT may not use (6 atoms): 15 s on 4 vCPUs (AMD EPYC).", "r²SCAN+rVV10 single point, 7 runs (6 atoms): from 8 s (240 k-points, light settings) to 13 s (240 k-points, spin-polarised, light settings) on 4 vCPUs (AMD EPYC), summing to 74 s.", "r²SCAN+rVV10 single point, 4 runs (12 atoms, spin-polarised, light settings): from 11 s (120 k-points) to 15 s (144 k-points) on 16 vCPUs (AMD EPYC), summing to 51 s.", "r²SCAN+rVV10 relaxation, 3 runs (6 atoms): from 17 s to 40 s (both of those: 288 k-points, spin-polarised, 7 steps) on 16 vCPUs (AMD EPYC), summing to 93 s.", "r²SCAN+rVV10 single point with band energies (6 atoms, 384 k-points, bands at 483 k-points): 11 s on 16 vCPUs (AMD EPYC).", "r²SCAN+rVV10 single point with density of states (6 atoms, 135 k-points, 1,080-point k-mesh for the density of states): 9 s on 16 vCPUs (AMD EPYC).", "r²SCAN+rVV10+SOC single point with density of states (6 atoms, 135 k-points, 1,080-point k-mesh for the density of states): 22 s on 16 vCPUs (AMD EPYC).", "Together these used 56 vCPU-minutes."]}}